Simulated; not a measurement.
{"formula": "KVO3", "space_group": "Pbcm", "property": "the electronic and static permittivities, Born charges and optical vibrations at Γ", "method": {"name": "the dielectric response, starting from the crystal as relaxed in r²SCAN+D4", "program": "our DFT code", "run_in": "r²SCAN+D4", "as_run": ["Our DFT code calculated the response to a field by perturbation theory in r²SCAN, and the vibrations at Γ from displacements in r²SCAN+D4, for the relaxed crystal."], "by_quantity": ["birefringence: r²SCAN, of the electrons alone, at long wavelengths; in size", "electronic permittivity: r²SCAN", "refractive index: r²SCAN, of the electrons alone, at long wavelengths"], "in_general": "Perturbation theory gives the electronic permittivity and, except in most magnets, the Born charges. Where it can't take the ground state's functional, another stands in. Harmonic vibrations give the ions' part. Against measurements, r²SCAN's electronic permittivity was typically 5% off (HSE06's 2%), at worst 31% high or 66% low, and the top frequency 3%. Across 120 crystals, r²SCAN's static permittivity was typically 4% off below 20, and 21% above. Our DFT code gives the electrons' response and force constants. A repeat uses VASP. Our own scripts take slopes where runs give only forces or Berry phases, impose symmetry and sum rules, find the modes, and apply Gonze and Lee's formulas."}, "notes": ["Our DFT code calculated the response to a field by perturbation theory in r²SCAN, and the vibrations at Γ from displacements in r²SCAN+D4, for the relaxed crystal."], "structure": {"cell": {"a": 5.158, "b": 10.615, "c": 5.634}, "sites": [["K", "4d", 0.0612, 0.1043, 0.25], ["V", "4d", 0.4746, 0.8402, 0.25], ["O", "4c", 0.4128, 0.25, 0], ["O", "4d", 0.156, 0.8508, 0.25], ["O", "4d", 0.3959, 0.4806, 0.25]], "relaxed_in": "r²SCAN+D4", "starting_structure": "a measured one from the Crystallography Open Database"}, "values": {"electronic_permittivity": "3.18 (in r²SCAN)", "static_permittivity": 11.4, "refractive_index": "1.783 (in r²SCAN)", "birefringence": "0.125 (in r²SCAN)", "lowest_optical_vibration_at_Γ_in_cm⁻¹": 46, "highest_vibration_at_Γ_without_the_longitudinal_shift_in_cm⁻¹": 1003, "highest_vibration_at_Γ_with_the_longitudinal_shift_in_cm⁻¹": 1020}, "notes_on_the_results": {"notes": ["Electronic permittivity ε∞, with the ions held: 2.92 along a, 3.26 along b and 3.36 along c, with a mean of 3.18. Well below the gap and above the vibrations, the mean gives a refractive index of 1.783, and the birefringence is 0.125.", "Born charges in e, as means over directions: K +1.25 (principal values +1.09, +1.24 and +1.43), V +3.80 (principal values +2.99, +3.85 and +4.57), O1 −2.22 (principal values −4.90, −0.90 and −0.85), O2 −1.36 (principal values −2.42, −0.89 and −0.76), O3 −1.48 (principal values −2.83, −0.90 and −0.72).", "Static permittivity, with the ions free and the cell held: 6.07 along a, 6.01 along b and 22.0 along c, with a mean of 11.4. Of the 8.18 that the ions add to the mean, 5.31 comes from the vibration at 46 cm⁻¹ (kinetic energy 53% K and 41% O) and 0.73 from that at 685 cm⁻¹ (81% O and 19% V). The polar vibrations' mean frequency, weighted by what each adds and taken over inverse squares, is 56 cm⁻¹.", "Optical vibrations at Γ, without the longitudinal shift, run from 46 to 1003 cm⁻¹, and number 57. The lowest one's kinetic energy is 53% K and 41% O, and the highest one's 75% O and 24% V. With the field that a long polar wave brings, the highest frequency in any direction is 1020 cm⁻¹, and that vibration's kinetic energy is 69% O and 31% V."]}, "run_times": {"this_calculation": ["Our DFT code, r²SCAN+D4 finite-difference Γ-point phonons with their ground state (20 atoms, 36 k-points): 68 s on 16 vCPUs (AMD EPYC).", "Our DFT code, r²SCAN DFPT permittivity and Born charges with their ground state (20 atoms, 36 k-points, further k-points of its own for the field's response): 19 s on 16 vCPUs (AMD EPYC).", "Together these used 23 vCPU-minutes."]}}